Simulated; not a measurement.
{"formula": "Ti2GeC", "space_group": "P6_3/mmc", "property": "sound speeds, the Debye temperature, and rough estimates of the thermal conductivity", "method": {"name": "Christoffel's equation for sound, starting from the crystal as relaxed in vdW-DF-cx", "program": "VASP 6.6.1", "run_in": "vdW-DF-cx", "by_quantity": ["Debye temperature, longitudinal speed of sound, transverse speed of sound: vdW-DF-cx, from the elastic constants"], "in_general": "The elastic constants, from strained cells in the ground state's own method, give the speeds and the Debye temperature. Cahill's model gives the conductivity of a glass, and Slack's formula a rough one for the crystal, with no scattering calculated and the anharmonicity guessed from Poisson's ratio. In our test on 51 measured crystals, with r²SCAN's elastic constants, Slack's was typically off by a factor of 2.6, either way. The ground state's own program gives the stresses. Our own scripts fit the elastic constants to them, and apply the published formulas."}, "structure": {"cell": {"a": 3.063, "c": 12.873}, "sites": [["Ti", "4f", "1/3", "2/3", 0.5897], ["Ge", "2c", "1/3", "2/3", 0.25], ["C", "2a", 0, 0, 0]], "relaxed_in": "vdW-DF-cx", "starting_structure": "a calculated one from the Materials Project"}, "values": {"longitudinal_sound_speed_of_a_polycrystal_in_km/s": 7.46, "shear_sound_speed_of_a_polycrystal_in_km/s": 4.46, "Debye_mean_of_the_sound_speeds_in_km/s": 4.93, "highest_sound_speed_in_any_direction_in_km/s": 7.65, "lowest_sound_speed_in_any_direction_in_km/s": 4.16, "acoustic_impedance_of_a_polycrystal_in_MRayl": 42.7, "Debye_temperature_from_the_elastic_constants_in_K": 623, "least_lattice_thermal_conductivity_at_300_K_by_Cahill's_model_in_W/(m_K)": 1.29, "lattice_thermal_conductivity_at_300_K_by_Slack's_formula_in_W/(m_K)": null}, "notes_on_the_results": {"notes": ["Sound, from the elastic constants by VASP's vdW-DF-cx: in a polycrystal 7.46 km/s lengthwise and 4.46 in shear, from a bulk modulus of 167 GPa, a shear modulus of 114 GPa and a density of 5.73 g/cm³. Its acoustic impedance is 42.7 MRayl.", "The three waves' speeds in km/s are 7.27, 4.74 and 4.38 along a; 7.33, 4.74 and 4.74 along c. Over all directions they range from 4.16 to 7.65.", "Debye temperature: 623 K, from a mean speed of 4.93 km/s, which is over the single crystal's directions and weights the slowest waves most.", "Cahill's model gives 1.29 W/(m K) at 300 K for the conductivity that its lattice would have as a glass, which is roughly the least that it could have.", "In vdW-DF-cx it is a metal, whose electrons carry and scatter heat, so Slack's estimate is left out."]}, "run_times": {"this_calculation": ["The learned potential PET-OMat, finite-difference Hessian to precondition DFT's relaxation, 4 runs (8 atoms): 9 to 12 s each on 4 vCPUs (AMD EPYC), summing to 39 s.", "VASP, vdW-DF-cx relaxation in a fixed cell for the elastic constants, 4 runs (8 atoms, 2,904 k-points, 3 steps): 8.9 to 53 min each on 16 vCPUs (AMD EPYC), summing to 2.1 h.", "Together these used 34 vCPU-hours."]}}